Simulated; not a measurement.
{"material": "ZrMo₂ on AlP(001)", "family": "metallic compounds on III–V and II–VI semiconductors", "design": {"semiconductor": "AlP", "face": "(001)", "contact": "ZrMo2"}, "name": "ZrMo₂ on AlP(001)", "semiconductor": "AlP", "semiconductor_face": "(001)", "contact": "ZrMo2", "contact_structure": "relaxed from COD 1522745", "contact_space_group": "Fd-3m", "spin": "none, so any magnetic order is left out", "terminating_element": null, "segregated_element": null, "method": "Periodic cells of alternating semiconductor and contact, each with two interfaces and its own orientation of the contact, which takes the strain. The learned potential PET-MAD chose each cell's endings and arrangement. Our DFT code then relaxed all but the semiconductor's middle in r²SCAN (PAW, 480 eV). A barrier joins r²SCAN's Fermi level to the bulk's HSE06 band edges through the electrostatic potential in that middle, with spin–orbit coupling in the valence edge. It and the interface energy are means of the cell's two interfaces. The interface energy is against the bulk semiconductor and the strained contact, whose strain energy is the learned potential's, at the chemical potentials given, and against the pure element for any added atoms. A relaxation has settled once its forces are under 0.12 eV/Å and the next step promises under 0.03 eV, or once they are under 0.35 eV/Å and two steps have gained under 0.03 eV.", "check_against_measurements": {"summary": "This method failed its comparison with measurements on such contacts. Against 47 published barriers of cleanly laid contacts on III–V crystals, nearly all pure metals and two on an antimony-covered face, it was 0.30 eV off (root mean square), and 0.19 eV too low on average. The difference between two contacts on one crystal was 0.22 eV off, which is worse than the 0.17 eV of predicting none, though the difference between two semiconductors under one metal did beat that. These compounds, the ordered alloys and interface energies are unchecked. So these values are this method's, and aren't known to be a real contact's.", "properties": {}}, "notes": ["every interface is clean and at 0 K; the search lets the outer 3 to 4 Å of each crystal mix, which for a reactive metal can take up most or all of the contact, as that may be only 11 Å thick", "the search is short and can miss the lowest arrangement, and the barriers have no image lowering or band bending", "the k-mesh is shifted to leave out the zone's centre, so states at a band's very edge aren't sampled; a negative barrier means that the Fermi level lies in the band, and its size is rough", "VASP supplied the band edges' small steps from the k-mesh to the true extrema, and the spin–orbit shift"], "caution": "Some of these results are doubtful; see the notes after them.", "electron_barrier_eV": 0.49, "hole_barrier_eV": 1.77, "hse06_band_gap_eV": 2.26, "interface_energy_J_per_m2": 0.31, "values_are": "means over the cells", "cells_without_a_result": 0, "barrier_standard_error_eV": 0.25, "barrier_standard_error_is": "from the difference between a cell's two interfaces", "chemical_potentials_against_the_elements_eV": {"Al": -0.75, "P": -0.75, "Zr": -0.2, "Mo": -0.1}, "cells": [{"contact_face": "(100)", "contact_strains_percent": [1.9, 1.9], "area_angstrom2": 59.9, "formula": "Al32Mo24P36Zr16", "electron_barrier_eV": 0.55, "hole_barrier_eV": 1.7, "interface_energy_J_per_m2": 0.18, "rough_electron_barriers_at_the_semiconductors_upper_and_lower_faces_from_the_field_in_its_middle_eV": [1.0, 0.11], "k_mesh": [4, 4, 1], "largest_force_eV_per_angstrom": 0.102, "relaxation_settled": true, "thickest_mixed_layer_angstrom": 0.7, "contact_atoms": 40, "contact_atoms_over_3.6_angstrom_from_the_semiconductors": 22, "structure_from_the_learned_potential": {"lattice_angstrom": [[7.738, 0.0, 0.0], [0.0, 7.738, 0.0], [0.393, 3.634, 34.978]], "species": ["Mo", "Mo", "Mo", "Mo", "Zr", "Zr", "Mo", "Mo", "Mo", "Mo", "Zr", "Zr", "P", "P", "P", "P", "Zr", "Zr", "Al", "Al", "Al", "Al", "P", "P", "P", "P", "Al", "Al", "Al", "Al", "P", "P", "P", "P", "Al", "Al", "Al", "Al", "P", "P", "P", "P", "Al", "Al", "Al", "Al", "P", "P", "P", "P", "Al", "Al", "Al", "Al", "P", "P", "P", "P", "Al", "Al", "Al", "Al", "P", "P", "P", "P", "Al", "Al", "Al", "Al", "P", "P", "P", "P", "Al", "Al", "P", "P", "Al", "Al", "P", "P", "Zr", "Zr", "Mo", "Mo", "Mo", "Mo", "Zr", "Zr", "Mo", "Mo", "Mo", "Mo", "Zr", "Zr", "Mo", "Mo", "Mo", "Mo", "Zr", "Zr", "Mo", "Mo", "Mo", "Mo", "Zr", "Zr"], "cartesian_positions_angstrom": [[6.881, 3.62, -14.473], [1.07, 1.692, -14.478], [3.011, 7.49, -14.474], [4.94, 5.559, -14.478], [3.927, 2.712, -13.597], [7.796, 6.58, -13.595], [6.829, 1.672, -12.629], [2.96, 5.541, -12.627], [1.055, 3.65, -12.56], [4.92, 7.515, -12.564], [2.119, 0.666, -11.664], [5.991, 4.53, -11.657], [4.743, 1.896, -11.179], [0.875, 5.773, -11.172], [0.152, 2.411, -10.493], [4.025, 6.278, -10.49], [2.892, 3.702, -10.403], [6.746, 7.575, -10.404], [5.837, 2.302, -9.078], [1.976, 6.157, -9.068], [1.841, 1.688, -8.86], [5.713, 5.552, -8.858], [1.956, 3.921, -7.711], [5.824, 0.052, -7.713], [5.764, 3.823, -7.325], [1.896, 7.696, -7.329], [3.76, 3.866, -6.125], [3.944, 0.006, -6.169], [0.071, 3.875, -6.169], [-0.109, -0.003, -6.127], [3.869, 5.804, -4.788], [3.869, 1.935, -4.788], [0.0, 5.804, -4.788], [0.0, 1.935, -4.788], [5.804, 1.935, -3.42], [5.804, 5.804, -3.42], [1.935, 1.935, -3.42], [1.935, 5.804, -3.42], [5.804, 3.869, -2.052], [5.804, 0.0, -2.052], [1.935, 3.869, -2.052], [1.935, 0.0, -2.052], [0.0, 0.0, -0.684], [0.0, 3.869, -0.684], [3.869, 0.0, -0.684], [3.869, 3.869, -0.684], [0.0, 1.935, 0.684], [0.0, 5.804, 0.684], [3.869, 1.935, 0.684], [3.869, 5.804, 0.684], [1.935, 5.804, 2.052], [1.935, 1.935, 2.052], [5.804, 5.804, 2.052], [5.804, 1.935, 2.052], [1.935, 0.0, 3.42], [1.935, 3.869, 3.42], [5.804, 0.0, 3.42], [5.804, 3.869, 3.42], [3.869, 3.869, 4.788], [3.869, 0.0, 4.788], [7.738, 3.869, 4.788], [7.738, 0.0, 4.788], [3.848, 5.785, 6.176], [3.888, 1.952, 6.15], [7.758, 5.822, 6.15], [7.718, 1.916, 6.175], [1.953, 1.89, 7.498], [5.823, 5.76, 7.498], [5.786, 2.002, 7.583], [1.917, 5.872, 7.583], [1.78, 3.829, 8.834], [5.649, 7.698, 8.834], [6.055, 3.928, 8.961], [2.186, 0.058, 8.961], [3.904, 3.899, 9.697], [0.035, 0.029, 9.698], [3.982, 2.01, 11.101], [0.113, 5.879, 11.101], [1.284, 3.427, 11.139], [5.153, 7.296, 11.139], [3.566, 5.483, 11.57], [7.435, 1.614, 11.57], [6.089, 4.134, 11.913], [2.22, 0.266, 11.913], [7.162, 7.244, 13.013], [3.293, 3.375, 13.013], [1.464, 5.274, 13.021], [5.333, 1.404, 13.021], [4.4, 6.329, 13.963], [0.531, 2.46, 13.963], [7.232, 5.322, 14.855], [3.363, 1.452, 14.855], [1.445, 7.257, 14.878], [5.314, 3.387, 14.878], [2.439, 4.38, 15.822], [6.308, 0.511, 15.822], [5.324, 5.338, 16.733], [1.455, 1.469, 16.733], [3.392, 7.279, 16.727], [7.261, 3.41, 16.727], [4.357, 2.44, 17.682], [0.488, 6.31, 17.682], [3.385, 5.34, 18.628], [7.256, 1.47, 18.629], [5.324, 7.277, 18.625], [1.454, 3.407, 18.625], [6.277, 4.378, 19.544], [2.409, 0.51, 19.545]]}, "structure_relaxed_in_r2scan": {"lattice_angstrom": [[7.738, 0.0, 0.0], [0.0, 7.738, 0.0], [0.414, 3.604, 34.943]], "species": ["Mo", "Mo", "Mo", "Mo", "Zr", "Zr", "Mo", "Mo", "Mo", "Mo", "Zr", "Zr", "P", "P", "P", "P", "Zr", "Zr", "Al", "Al", "Al", "Al", "P", "P", "P", "P", "Al", "Al", "Al", "Al", "P", "P", "P", "P", "Al", "Al", "Al", "Al", "P", "P", "P", "P", "Al", "Al", "Al", "Al", "P", "P", "P", "P", "Al", "Al", "Al", "Al", "P", "P", "P", "P", "Al", "Al", "Al", "Al", "P", "P", "P", "P", "Al", "Al", "Al", "Al", "P", "P", "P", "P", "Al", "Al", "P", "P", "Al", "Al", "P", "P", "Zr", "Zr", "Mo", "Mo", "Mo", "Mo", "Zr", "Zr", "Mo", "Mo", "Mo", "Mo", "Zr", "Zr", "Mo", "Mo", "Mo", "Mo", "Zr", "Zr", "Mo", "Mo", "Mo", "Mo", "Zr", "Zr"], "cartesian_positions_angstrom": [[6.877, 3.648, -14.484], [1.071, 1.712, -14.496], [3.008, 7.517, -14.484], [4.94, 5.58, -14.496], [3.914, 2.732, -13.597], [7.784, 6.6, -13.597], [6.848, 1.731, -12.651], [2.977, 5.598, -12.649], [1.051, 3.676, -12.568], [4.919, 7.545, -12.57], [2.082, 0.72, -11.666], [5.952, 4.59, -11.665], [4.747, 1.933, -11.171], [0.878, 5.807, -11.169], [0.192, 2.431, -10.494], [4.062, 6.301, -10.492], [2.916, 3.704, -10.459], [6.78, 7.576, -10.457], [5.913, 2.256, -9.09], [2.047, 6.12, -9.087], [1.878, 1.719, -8.823], [5.746, 5.589, -8.822], [1.946, 3.909, -7.69], [5.816, 0.04, -7.69], [5.756, 3.802, -7.361], [1.886, 7.671, -7.361], [3.76, 3.863, -6.132], [3.936, 0.004, -6.178], [0.066, 3.873, -6.178], [-0.11, -0.006, -6.132], [3.869, 5.804, -4.788], [3.869, 1.935, -4.788], [0.0, 5.804, -4.788], [0.0, 1.935, -4.788], [5.804, 1.935, -3.42], [5.804, 5.804, -3.42], [1.935, 1.935, -3.42], [1.935, 5.804, -3.42], [5.804, 3.869, -2.052], [5.804, 0.0, -2.052], [1.935, 3.869, -2.052], [1.935, 0.0, -2.052], [0.0, 0.0, -0.684], [0.0, 3.869, -0.684], [3.869, 0.0, -0.684], [3.869, 3.869, -0.684], [0.0, 1.935, 0.684], [0.0, 5.804, 0.684], [3.869, 1.935, 0.684], [3.869, 5.804, 0.684], [1.935, 5.804, 2.052], [1.935, 1.935, 2.052], [5.804, 5.804, 2.052], [5.804, 1.935, 2.052], [1.935, 0.0, 3.42], [1.935, 3.869, 3.42], [5.804, 0.0, 3.42], [5.804, 3.869, 3.42], [3.869, 3.869, 4.788], [3.869, 0.0, 4.788], [7.738, 3.869, 4.788], [7.738, 0.0, 4.788], [3.843, 5.792, 6.17], [3.885, 1.948, 6.141], [7.754, 5.818, 6.141], [7.712, 1.923, 6.17], [1.95, 1.897, 7.505], [5.82, 5.766, 7.505], [5.775, 2.003, 7.592], [1.906, 5.872, 7.592], [1.771, 3.837, 8.836], [5.641, 7.707, 8.836], [6.039, 3.931, 8.959], [2.17, 0.061, 8.959], [3.888, 3.921, 9.719], [0.019, 0.052, 9.719], [3.972, 2.004, 11.084], [0.102, 5.873, 11.084], [1.283, 3.424, 11.15], [5.153, 7.293, 11.15], [3.596, 5.51, 11.572], [7.465, 1.64, 11.572], [6.1, 4.139, 11.909], [2.232, 0.271, 11.91], [7.174, 7.225, 13.02], [3.305, 3.356, 13.021], [1.46, 5.282, 13.016], [5.329, 1.412, 13.017], [4.39, 6.307, 14.003], [0.52, 2.438, 14.003], [7.226, 5.294, 14.872], [3.357, 1.426, 14.873], [1.442, 7.242, 14.897], [5.312, 3.372, 14.897], [2.438, 4.364, 15.804], [6.307, 0.495, 15.804], [5.32, 5.329, 16.755], [1.45, 1.46, 16.754], [3.392, 7.25, 16.748], [7.261, 3.381, 16.748], [4.365, 2.429, 17.675], [0.496, 6.298, 17.675], [3.394, 5.327, 18.621], [7.263, 1.458, 18.621], [5.321, 7.256, 18.609], [1.452, 3.387, 18.61], [6.284, 4.375, 19.534], [2.415, 0.505, 19.534]]}}, {"contact_face": "(111)", "contact_strains_percent": [1.9, -1.9], "area_angstrom2": 74.9, "formula": "Al40Mo40P45Zr27", "electron_barrier_eV": 0.42, "hole_barrier_eV": 1.84, "interface_energy_J_per_m2": 0.44, "rough_electron_barriers_at_the_semiconductors_upper_and_lower_faces_from_the_field_in_its_middle_eV": [0.64, 0.19], "depth_of_the_deepest_atom_whose_bonding_differs_from_the_bulks_angstrom": 4.0, "k_mesh": [6, 2, 1], "largest_force_eV_per_angstrom": 0.097, "relaxation_settled": true, "thickest_mixed_layer_angstrom": 1.3, "contact_atoms": 67, "contact_atoms_over_3.6_angstrom_from_the_semiconductors": 45, "structure_from_the_learned_potential": {"lattice_angstrom": [[3.869, 3.869, 0.0], [-11.608, 7.738, 0.0], [-2.668, 1.766, 39.184]], "species": ["Mo", "Mo", "Mo", "Mo", "Mo", "Mo", "Mo", "Mo", "Mo", "Zr", "Zr", "Zr", "Mo", "Mo", "Mo", "Zr", "Zr", "Zr", "P", "P", "P", "P", "P", "Mo", "Zr", "Al", "Al", "Al", "Al", "Al", "P", "P", "P", "P", "P", "Al", "Al", "Al", "Al", "Al", "P", "P", "P", "P", "P", "Al", "Al", "Al", "Al", "Al", "P", "P", "P", "P", "P", "Al", "Al", "Al", "Al", "Al", "P", "P", "P", "P", "P", "Al", "Al", "Al", "Al", "Al", "P", "P", "P", "P", "P", "Al", "Al", "Al", "Al", "Al", "P", "P", "P", "P", "P", "Al", "Al", "Al", "Al", "Al", "P", "P", "P", "P", "P", "Al", "Al", "Al", "Al", "Zr", "Zr", "Al", "P", "P", "P", "P", "P", "Zr", "Zr", "Zr", "Mo", "Mo", "Mo", "Zr", "Zr", "Zr", "Mo", "Mo", "Mo", "Mo", "Mo", "Mo", "Mo", "Mo", "Mo", "Zr", "Zr", "Zr", "Mo", "Mo", "Mo", "Zr", "Zr", "Zr", "Mo", "Mo", "Mo", "Mo", "Mo", "Mo", "Mo", "Mo", "Mo", "Zr", "Zr", "Zr", "Mo", "Mo", "Mo", "Zr", "Zr", "Zr"], "cartesian_positions_angstrom": [[-3.55, 3.019, -14.667], [0.979, 4.304, -14.583], [-0.951, 2.35, -14.594], [-2.242, 7.596, -14.599], [-4.179, 5.677, -14.578], [-9.396, 6.894, -14.464], [-10.022, 9.459, -14.476], [-7.455, 8.86, -14.434], [-4.826, 8.258, -14.444], [-1.623, 4.852, -13.093], [-6.743, 6.364, -12.896], [3.446, 3.627, -12.755], [-4.552, 4.076, -12.452], [0.51, 2.931, -12.325], [-6.065, 9.216, -12.117], [-2.475, 1.997, -11.863], [-9.129, 8.216, -11.788], [-3.512, 7.283, -11.767], [-1.212, 6.11, -10.955], [-5.22, 5.686, -10.85], [-8.062, 5.839, -10.523], [0.014, 1.525, -10.456], [-7.759, 9.882, -10.381], [-0.346, 4.054, -10.159], [-3.872, 3.948, -9.526], [-1.962, 1.754, -9.032], [-9.697, 9.649, -8.984], [-5.943, 9.715, -8.931], [-6.306, 5.862, -8.81], [-2.192, 5.944, -8.786], [-1.867, 3.802, -7.612], [1.936, 3.81, -7.543], [-9.665, 7.757, -7.547], [-5.854, 7.79, -7.552], [-5.762, 3.969, -7.449], [-11.585, 7.732, -6.153], [-3.917, 7.736, -6.144], [-7.761, 7.754, -6.14], [0.027, 3.859, -6.148], [-3.778, 3.875, -6.119], [0.0, 1.935, -4.788], [-7.738, 5.804, -4.788], [-7.738, 9.673, -4.788], [0.0, 5.804, -4.788], [-3.869, 5.804, -4.788], [-5.804, 9.673, -3.42], [-1.935, 5.804, -3.42], [-5.804, 5.804, -3.42], [-9.673, 9.673, -3.42], [-1.935, 1.935, -3.42], [-9.673, 7.738, -2.052], [-5.804, 3.869, -2.052], [-5.804, 7.738, -2.052], [1.935, 3.869, -2.052], [-1.935, 3.869, -2.052], [-3.869, 7.738, -0.684], [0.0, 3.869, -0.684], [-3.869, 3.869, -0.684], [-7.738, 7.738, -0.684], [0.0, 0.0, -0.684], [-7.738, 5.804, 0.684], [0.0, 5.804, 0.684], [-3.869, 5.804, 0.684], [-7.738, 9.673, 0.684], [0.0, 1.935, 0.684], [-1.935, 5.804, 2.052], [-9.673, 9.673, 2.052], [-1.935, 1.935, 2.052], [-5.804, 5.804, 2.052], [-5.804, 9.673, 2.052], [-5.804, 3.869, 3.42], [1.935, 3.869, 3.42], [-1.935, 3.869, 3.42], [-5.804, 7.738, 3.42], [-9.673, 7.738, 3.42], [0.0, 3.869, 4.788], [-7.738, 7.738, 4.788], [0.0, 0.0, 4.788], [-3.869, 3.869, 4.788], [-3.869, 7.738, 4.788], [0.018, 5.816, 6.206], [-7.727, 9.674, 6.147], [-0.013, 1.939, 6.153], [-3.874, 5.8, 6.177], [-7.762, 5.788, 6.158], [-9.672, 9.676, 7.453], [-5.817, 9.589, 7.529], [-5.834, 5.75, 7.526], [-1.893, 2.083, 7.568], [-1.942, 5.874, 7.574], [1.997, 3.887, 8.813], [-9.52, 7.723, 8.846], [-5.899, 7.655, 8.934], [-5.795, 3.9, 8.97], [-1.887, 3.978, 9.058], [0.155, 5.075, 10.038], [-7.583, 11.37, 10.07], [-3.938, 7.544, 10.25], [-7.739, 7.404, 10.459], [-3.887, 4.111, 10.897], [1.502, 2.718, 11.156], [-1.196, 3.408, 11.614], [-7.768, 9.486, 11.717], [-4.742, 9.363, 11.864], [-5.683, 5.48, 11.96], [-1.771, 6.129, 11.937], [-0.445, 1.086, 11.947], [0.758, 5.385, 12.955], [-9.544, 7.942, 13.132], [-4.044, 7.005, 13.153], [2.973, 3.196, 13.594], [-7.138, 6.099, 13.665], [-2.177, 4.557, 13.695], [-6.442, 8.933, 14.134], [-5.061, 3.86, 14.18], [-0.034, 2.439, 14.246], [1.908, 4.368, 15.819], [-0.634, 5.04, 15.821], [-11.015, 7.601, 15.836], [-9.062, 9.532, 15.836], [-8.39, 7.008, 15.848], [-2.586, 3.083, 15.846], [-3.172, 5.74, 15.869], [-5.738, 6.413, 15.869], [-3.823, 8.358, 15.881], [-6.452, 8.94, 17.491], [-5.127, 3.771, 17.492], [-0.008, 2.459, 17.515], [-4.286, 6.782, 18.032], [0.862, 5.476, 18.031], [-9.472, 8.065, 18.036], [-7.306, 5.933, 18.592], [-2.129, 4.613, 18.599], [2.998, 3.331, 18.614], [-2.775, 7.189, 20.212], [-1.487, 2.018, 20.266], [-7.952, 8.503, 20.254], [-5.366, 7.856, 20.215], [-0.187, 6.528, 20.242], [1.078, 1.392, 20.269], [-4.712, 5.255, 20.213], [0.444, 3.954, 20.265], [-6.022, 10.436, 20.257], [-7.295, 5.914, 21.838], [-2.124, 4.58, 21.875], [3.026, 3.324, 21.936], [-5.137, 3.72, 22.405], [0.015, 2.456, 22.508], [-6.432, 8.926, 22.454], [-4.287, 6.748, 22.904], [0.874, 5.437, 23.03], [-9.442, 8.079, 23.017]]}, "structure_relaxed_in_r2scan": {"lattice_angstrom": [[3.869, 3.869, 0.0], [-11.608, 7.738, 0.0], [-2.626, 1.792, 39.141]], "species": ["Mo", "Mo", "Mo", "Mo", "Mo", "Mo", "Mo", "Mo", "Mo", "Zr", "Zr", "Zr", "Mo", "Mo", "Mo", "Zr", "Zr", "Zr", "P", "P", "P", "P", "P", "Mo", "Zr", "Al", "Al", "Al", "Al", "Al", "P", "P", "P", "P", "P", "Al", "Al", "Al", "Al", "Al", "P", "P", "P", "P", "P", "Al", "Al", "Al", "Al", "Al", "P", "P", "P", "P", "P", "Al", "Al", "Al", "Al", "Al", "P", "P", "P", "P", "P", "Al", "Al", "Al", "Al", "Al", "P", "P", "P", "P", "P", "Al", "Al", "Al", "Al", "Al", "P", "P", "P", "P", "P", "Al", "Al", "Al", "Al", "Al", "P", "P", "P", "P", "P", "Al", "Al", "Al", "Al", "Zr", "Zr", "Al", "P", "P", "P", "P", "P", "Zr", "Zr", "Zr", "Mo", "Mo", "Mo", "Zr", "Zr", "Zr", "Mo", "Mo", "Mo", "Mo", "Mo", "Mo", "Mo", "Mo", "Mo", "Zr", "Zr", "Zr", "Mo", "Mo", "Mo", "Zr", "Zr", "Zr", "Mo", "Mo", "Mo", "Mo", "Mo", "Mo", "Mo", "Mo", "Mo", "Zr", "Zr", "Zr", "Mo", "Mo", "Mo", "Zr", "Zr", "Zr"], "cartesian_positions_angstrom": [[-3.614, 3.025, -14.62], [0.902, 4.334, -14.522], [-1.032, 2.38, -14.536], [-2.321, 7.6, -14.604], [-4.243, 5.671, -14.574], [-9.433, 6.901, -14.463], [-10.072, 9.476, -14.469], [-7.486, 8.864, -14.438], [-4.887, 8.252, -14.489], [-1.708, 4.865, -13.019], [-6.793, 6.378, -12.892], [3.422, 3.65, -12.759], [-4.601, 4.103, -12.465], [0.488, 2.953, -12.302], [-6.157, 9.217, -12.141], [-2.573, 1.998, -11.834], [-9.112, 8.252, -11.837], [-3.637, 7.301, -11.869], [-1.359, 6.224, -10.886], [-5.226, 5.718, -10.831], [-8.122, 5.828, -10.511], [-0.12, 1.55, -10.447], [-7.821, 9.922, -10.375], [-0.601, 4.112, -10.134], [-3.775, 3.999, -9.544], [-2.138, 1.633, -9.023], [-9.789, 9.66, -9.016], [-6.0, 9.74, -8.935], [-6.323, 5.909, -8.832], [-2.141, 5.956, -8.658], [-1.821, 3.738, -7.626], [1.954, 3.756, -7.494], [-9.685, 7.769, -7.55], [-5.87, 7.812, -7.549], [-5.748, 4.043, -7.446], [-11.581, 7.73, -6.149], [-3.911, 7.733, -6.162], [-7.779, 7.758, -6.147], [0.035, 3.85, -6.15], [-3.75, 3.879, -6.155], [0.0, 1.935, -4.788], [-7.738, 5.804, -4.788], [-7.738, 9.673, -4.788], [0.0, 5.804, -4.788], [-3.869, 5.804, -4.788], [-5.804, 9.673, -3.42], [-1.935, 5.804, -3.42], [-5.804, 5.804, -3.42], [-9.673, 9.673, -3.42], [-1.935, 1.935, -3.42], [-9.673, 7.738, -2.052], [-5.804, 3.869, -2.052], [-5.804, 7.738, -2.052], [1.935, 3.869, -2.052], [-1.935, 3.869, -2.052], [-3.869, 7.738, -0.684], [0.0, 3.869, -0.684], [-3.869, 3.869, -0.684], [-7.738, 7.738, -0.684], [0.0, 0.0, -0.684], [-7.738, 5.804, 0.684], [0.0, 5.804, 0.684], [-3.869, 5.804, 0.684], [-7.738, 9.673, 0.684], [0.0, 1.935, 0.684], [-1.935, 5.804, 2.052], [-9.673, 9.673, 2.052], [-1.935, 1.935, 2.052], [-5.804, 5.804, 2.052], [-5.804, 9.673, 2.052], [-5.804, 3.869, 3.42], [1.935, 3.869, 3.42], [-1.935, 3.869, 3.42], [-5.804, 7.738, 3.42], [-9.673, 7.738, 3.42], [0.0, 3.869, 4.788], [-7.738, 7.738, 4.788], [0.0, 0.0, 4.788], [-3.869, 3.869, 4.788], [-3.869, 7.738, 4.788], [0.024, 5.818, 6.197], [-7.731, 9.671, 6.137], [-0.033, 1.942, 6.148], [-3.882, 5.8, 6.161], [-7.771, 5.789, 6.151], [-9.689, 9.682, 7.434], [-5.829, 9.575, 7.536], [-5.839, 5.754, 7.526], [-1.907, 2.087, 7.609], [-1.945, 5.851, 7.559], [2.021, 3.87, 8.812], [-9.562, 7.732, 8.808], [-5.934, 7.65, 8.949], [-5.834, 3.875, 8.916], [-1.864, 3.989, 9.068], [0.201, 5.054, 10.021], [-7.558, 11.33, 10.102], [-3.942, 7.611, 10.228], [-7.83, 7.426, 10.432], [-3.936, 4.028, 10.856], [1.542, 2.67, 11.159], [-1.168, 3.376, 11.6], [-7.69, 9.458, 11.738], [-4.716, 9.405, 11.822], [-5.719, 5.36, 11.958], [-1.667, 6.134, 11.957], [-0.358, 1.093, 11.951], [0.842, 5.347, 13.014], [-9.442, 8.0, 13.178], [-4.066, 6.92, 13.138], [3.017, 3.205, 13.588], [-7.098, 6.075, 13.687], [-2.137, 4.549, 13.685], [-6.371, 8.956, 14.138], [-5.036, 3.814, 14.196], [0.023, 2.416, 14.257], [1.948, 4.36, 15.837], [-0.618, 5.026, 15.829], [-10.97, 7.599, 15.832], [-9.019, 9.533, 15.849], [-8.348, 7.01, 15.85], [-2.558, 3.063, 15.836], [-3.157, 5.712, 15.847], [-5.699, 6.401, 15.842], [-3.786, 8.341, 15.859], [-6.424, 8.932, 17.466], [-5.109, 3.757, 17.485], [0.003, 2.449, 17.503], [-4.264, 6.784, 18.03], [0.872, 5.469, 18.045], [-9.456, 8.058, 18.049], [-7.289, 5.923, 18.566], [-2.122, 4.616, 18.585], [3.009, 3.334, 18.598], [-2.78, 7.203, 20.214], [-1.495, 2.035, 20.254], [-7.948, 8.508, 20.229], [-5.361, 7.855, 20.202], [-0.2, 6.552, 20.232], [1.076, 1.408, 20.25], [-4.709, 5.263, 20.198], [0.438, 3.98, 20.265], [-6.013, 10.441, 20.218], [-7.312, 5.926, 21.826], [-2.143, 4.608, 21.887], [3.015, 3.355, 21.915], [-5.157, 3.748, 22.393], [0.009, 2.481, 22.464], [-6.445, 8.946, 22.39], [-4.313, 6.77, 22.909], [0.852, 5.482, 23.032], [-9.468, 8.104, 22.987]]}}], "notes_on_the_results": {"notes": ["in cells 1 and 2 the two interfaces together are rich in the semiconductor's anions, as the search could choose among a face's endings and add atoms; a real contact with fewer to draw on could have another barrier", "the chemical potentials given are in the middle of the range that the two crystals allow; the search could add or remove atoms at those, as if from a reservoir, and the interface energy includes what that gained; had the two crystals been their only source, with pure elements left over, the same cells would give about 0.8 J/m², or less if those elements reacted in turn"]}, "run_times": ["structure search with the learned potential PET-MAD, 2 runs (108 to 152 atoms): 570 to 682 s each on 16 vCPUs (AMD EPYC).", "r²SCAN relaxation in our DFT code, 2 runs (108 to 152 atoms): 49 to 366 s each on 16 vCPUs (AMD EPYC).", "r²SCAN single point in our DFT code (108 atoms): 344 s on 16 vCPUs (AMD EPYC).", "r²SCAN single point in our DFT code (152 atoms): 147 s on 16 vCPUs (AMD EPYC)."]}